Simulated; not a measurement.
{"formula": "RbPaI6", "space_group": "C2/m", "property": "relaxed structure and formation energy", "method": {"name": "r²SCAN+rVV10", "program": "dft", "known_error": "On compounds of Pa to Cm in our tests, with or without rVV10, it missed over 50 measured formation enthalpies by 0.07 to 0.08 eV per atom and 147 volumes by 2.2% on average. Its competing phases and elements may have used any of our builds. Put on one zero, their energies agreed within 0.13 meV per atom in nine of ten, but about one magnetic run in fifty ended in another state."}, "notes": ["The values with spin–orbit coupling rest on a further run, with no atom moved. All the others leave it out. With Pa to Cm we haven't tested the coupling's effect on the formation energy against measurement, and it can differ much between functionals and between programs.", "The hull is built from a list of measured and predicted phases of these elements, in the same method. Most of those were relaxed by a learned potential and then loosely by DFT, which in a few left the potential's cell as it was.", "In our tests the cohesive energies of Th to Cm missed by up to 1 eV per atom.", "A label such as I1 counts that element's sites, in the structure's order.", "The formation energy is relative to bcc Rb, tetragonal Pa and solid I₂.", "Few compounds of Pa have been made, so a missing competing phase is likelier than usual.", "Protactinium has no stable isotope, so this crystal is radioactive.", "Where empty 5f levels set the gap, that in r²SCAN+rVV10 can be far narrower than a hybrid functional's, and we haven't tested it against measurement.", "With spin–orbit coupling a gap in r²SCAN+rVV10 is usually too narrow, so it needn't be nearer the real one than the gap without."], "structure": {"cell": {"a": 9.03, "b": 11.819, "c": 7.258, "beta": 104.05}, "sites": [["Rb", "2a", 0, 0, 0], ["Pa", "2d", 0, 0.5, 0.5], ["I", "4i", 0.2174, 0, 0.6299], ["I", "8j", 0.1258, 0.3246, 0.781]], "relaxed_in": "r²SCAN+rVV10", "before_relaxation": {"source": "a calculated one from the Alexandria database", "space_group": "C2/m", "cell": {"a": 8.992, "b": 13.015, "c": 7.79, "beta": 106.1}, "sites": [["Rb", "2a", 0, 0, 0], ["Pa", "2d", 0, 0.5, 0.5], ["I", "4i", 0.2368, 0, 0.656], ["I", "8j", 0.1543, 0.3386, 0.7551]]}}, "values": {"formation_energy_eV_per_atom": -1.217, "energy_above_hull_meV_per_atom": 0, "cohesive_energy_eV_per_atom": 3.27, "band_gap_eV": 1.36, "gap_is_direct": false, "least_direct_gap_eV": 1.38, "density_g_per_cm3": 4.76, "volume_Å3_per_atom": 46.97, "magnetic_order": "none", "formation_energy_with_spin_orbit_eV_per_atom": -1.222, "band_gap_with_spin_orbit_eV": 1.21, "least_direct_gap_with_spin_orbit_eV": 1.21, "dimensions_of_bonding": 3, "is_polar": false, "nearest_neighbours_Å": {"Pa–I": 2.93, "Rb–I": 3.69}, "neighbours": {"Rb": "12 I at 3.69 to 4.52 Å", "Pa": "6 I (2 at 2.93 and 4 at 2.94 Å) [PaI₆ octahedron]", "I1": "1 Pa at 2.93 Å and 1 Rb at 3.69 Å", "I2": "1 Pa at 2.94 Å and 2 Rb at 3.95 and 4.41 Å"}, "lowest_mixture_of_other_formulas": [{"formula": "PaI5", "space_group": "P-1", "share_of_atoms": 0.45, "formation_energy_eV_per_atom": -1.032, "structure_is_by_analogy": true}, {"formula": "Rb2PaI6", "space_group": "P2_1/c", "share_of_atoms": 0.45, "formation_energy_eV_per_atom": -1.455, "structure_is_by_analogy": true}, {"formula": "RbI3", "space_group": "Pnma", "share_of_atoms": 0.1, "formation_energy_eV_per_atom": -0.905, "structure_is_from": "the Materials Project"}], "energy_above_that_mixture_meV_per_atom": -7}, "notes_on_the_results": {"notes": ["DFT reaches this structure both by itself and after a learned potential has taken the relaxation's first steps. No distortion of lower symmetry was looked for, except any that an order of spins or orbitals brings, so the crystal may be unstable against one.", "The crystal's strongest bonds, judged by their lengths, formed layers before its relaxation, and now form a three-dimensional network. A bond that joins them, Rb–I, has shortened from 5.14 to 4.41 Å.", "No moments survive from a start with parallel spins.", "The band gap is indirect, from Γ to the zone-boundary point k = (0, 1, 0.5). The least direct gap lies at Γ. Here k is in the reciprocal axes of the conventional cell."]}, "run_times": {"relaxation_and_ground_state": ["The learned potential PET-MAD, first guess at the structure, which DFT may not use (8 atoms): 14 s on 4 vCPUs (AMD EPYC).", "r²SCAN+rVV10 single point, 3 runs (8 atoms): from 10 s to 34 s (both of those: 3×3×3 k-mesh, spin-polarised) on 4 vCPUs, summing to 57 s.", "r²SCAN+rVV10 relaxation, 2 runs (8 atoms): 6 s (120 k-points, 2 steps) and 11 s (3×3×3 k-mesh, 9 steps) on 16 vCPUs (AMD EPYC).", "r²SCAN+rVV10 relaxation, 2 runs (8 atoms): 11 s (24 k-points, 4 steps) and 29 s (18 k-points, 6 steps) on 4 vCPUs.", "r²SCAN+rVV10 single point with band energies (8 atoms, 24 k-points, bands at 68 k-points): 6 s on 16 vCPUs (AMD EPYC).", "r²SCAN+rVV10 single point with band energies (8 atoms, 24 k-points, bands at 20 k-points): 11 s on 4 vCPUs (AMD EPYC).", "r²SCAN+rVV10+SOC single point with band energies, 2 runs (8 atoms, 24 k-points): 12 s (with a search for the band edges over many further k-points) and 22 s (bands at 12 k-points) on 16 vCPUs.", "Together these used 23 vCPU-minutes."]}}